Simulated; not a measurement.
{"formula": "RhRuO4", "space_group": "I4_1md", "property": "magnetic ground state among collinear orders", "method": {"name": "r²SCAN", "program": "dft", "known_error": "On oxides and halides that come out as metals without a U in our tests, it told rightly whether a magnet has a net moment or is an antiferromagnet in 25 of 44, and gave moments to 32 of 38 that have no magnetic order. Its competing phases and elements may have used any of our builds. Put on one zero, their energies agreed within 0.13 meV per atom in nine of ten, but about one magnetic run in fifty ended in another state."}, "notes": ["The moments are spins alone, and a site's is that within a sphere whose radius is about 0.4 of its atom's shortest bond. That holds only a third to three quarters of a 4d or 5d ion's spin.", "Without a U, r²SCAN can turn an insulating oxide or halide with moments into a metal.", "r²SCAN can give a metal moments that are too large, or that the real one lacks, and can choose the wrong order."], "caution": "Some of these results are doubtful; see the notes after them.", "values": {"magnetic_order": "antiferromagnetic", "kind_of_order_is_decided_in_this_method": true, "net_moment_μB_per_formula_unit": 0.0, "site_moments_μB": {"Rh": [0.07, -0.07], "Ru": [0.6, -0.6]}, "list_of_orders": [{"order": "the ground state's order (spins opposed in all of the Ru–Ru pairs at 3.53 Å)", "energy_meV_per_magnetic_atom": -16.3}, {"order": "spins opposed in 3/4 of the Ru–Ru pairs at 3.53 Å (0.4 μB on Ru)", "energy_meV_per_magnetic_atom": -6.1}, {"order": "spins opposed in half of the Ru–Ru pairs at 3.53 Å (0.3 μB on Ru)", "energy_meV_per_magnetic_atom": -4.9}, {"order": "no moments", "energy_meV_per_magnetic_atom": 0}]}, "structure": {"cell": {"a": 6.355, "c": 6.189}, "sites": [["Rh", "4a", 0, 0, 0], ["Ru", "4a", 0, 0, 0.4993], ["O", "8b", 0, 0.192, 0.2526], ["O", "8b", 0, 0.195, 0.7466]], "relaxed_in": "r²SCAN", "starting_structure": "a calculated one from the Alexandria database"}, "ground_state": {"method": "r²SCAN", "program": "dft", "energy_above_hull_meV_per_atom": 7}, "notes_on_the_results": {"notes": ["By their coarse meshes of k-points, the list's energies can be several meV off.", "The crystal lies 7 meV per atom above another structure of this formula, one from OQMD in space group Cmmm.", "Spins are opposed in all of the Ru–Ru pairs at 3.53 Å. The spins form alternating (110) layers, 2.2 Å apart.", "This is the lowest state found from nine collinear starts. The list's distances and energies, per Ru, are from rougher runs with fewer k-points, on the structure relaxed from parallel spins. With the two compared states relaxed and with the full k-points, this state lies 21 meV per Ru below the state without moments.", "The ground state leaves out spin–orbit coupling, which is strong on Ru, and can change or remove the moments, and with them the order and any gap."]}}